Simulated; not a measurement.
{"what": "The passage of one S atom through monolayer 1H-MoS₂ with O in place of one S of the upper face.", "series": ["Non-metal atoms through monolayer 1H-MoS₂ with O in place of one S of the upper face (the atom changes)", "S atoms through openings in monolayer 1H-MoS₂ (the opening changes)", "S atoms through sheets with O in place of one chalcogen of the upper face (the sheet changes)"], "method": "Plane-wave PAW DFT in VASP 6.6.1, with Gaussian smearing of 0.01 eV, and a correction of the energy for the cell's dipole. Structures, and every value that names no other method, are from r²SCAN+rVV10 on Γ alone, at its own lattice constant. Structures, paths and vibrations are on quicker settings (450 eV, coarser grids and softer datasets), and the values under energies are single points at 500 eV. At each minimum and top the next lower total moment was tried too. So was the next higher, if the free guest and the empty sheet have that much, if moments were opposed, or if the gap for turning a spin was under 1.2 eV. Where a low-lying state had two or more unpaired electrons on separate atoms, one start with those opposed was tried as well. The values of HSE06+D3(BJ), rev-vdW-DF2, RPBE+D3(0) are single points at those structures, from r²SCAN+rVV10's lowest spin state and any of another total within 0.4 eV, and not their own minima or saddles. D3 is added by the library dftd3, with no three-body term. Each value under energies includes the change that r²SCAN+rVV10 gave on a shifted 2×2 k-mesh. The periodic cell is neutral, with one guest, and the sheet free-standing, with no substrate or field. Spin is collinear, with no spin–orbit coupling. Energies are static, with no zero-point or thermal terms, except where they say so.", "search": "The learned potential PET-MAD-S 1.6 proposed the structures: it dropped the atom on up to ten spots of each face (or of one, where they're alike) and put it at 16 random places in the sheet, all within 2.4 Å of the defect's middle, and relaxed 13 ways through, of which 2 had their minima relaxed in DFT. The minima and tops given here were then relaxed in r²SCAN+rVV10, with every atom free and the cell fixed, by our own optimiser. A hop's images were roughly relaxed across it, each with a spring to its proposed place, and its saddle was then converged with no spring. A saddle's order was tested only in the guest's own vibrations. The atom was also dropped into the widest channel in r²SCAN+rVV10 itself, and straight over the potential's best landing if that lay within the sheet and no other drop had reached it. The path is the lowest over all those hops, which may be joined through copies by symmetry. Hops that looked far lower than the highest weren't climbed. No path was tried on which the atom stays behind in place of one of the sheet's, or carries one away, so a lower route may exist.", "lab_check": "This kind missed its only measured barrier: r²SCAN+rVV10 gives 4.2 eV for H through flat graphene, four times the 1.0 eV that one lab infers for it (Sun et al., arXiv:1912.09220), perhaps of another process. H's binding to graphene is within 3% of a value inferred from its lifetime on graphite, and Si's bond in graphene's vacancy within 4% of its imaged length. Six of seven observed sites or moments are right. The exception is H on h-BN, which is seen on B in a thin film, and here rests unbonded. Nothing is checked for the chalcogenides, or for a barrier at a defect.", "known_errors": "The search can miss a lower path or minimum. Two random cases that were searched again, harder and from another seed, gave the same within 1 meV, which is too few to say how often. The cell's size is still untested for atoms. The other functionals are at the main one's lattice constant, so part of their spread is strain. In graphene and h-BN, RPBE gains about 0.8 eV for each Å by which the sheet's bonds lengthen in all, which can be most of a low barrier, and rev-vdW-DF2 a third of that. ", "definitions": "A minimum counts if the guest has pulled none of the sheet's atoms from its place and lies within 3.2 Å of the defect's axis, or else only where no other was found. A landing is the lowest such one that an atom dropped from that side relaxed into, which can lie within the sheet, or any lower one on the paths at over 2.1 Å from the middle on that side, if the way from there has the same top. A barrier is the path's top over that landing, so it leaves out the energy to get away again afterwards. The binding energy is the free atom's and the empty sheet's, less that of the deepest minimum that counts, which needn't lie on the path. A height is over the sheet's middle plane, as that lies about the atom.", "doubts": ["Some of these results are doubtful; see the notes after them."], "empty_sheet": {"cell": "Mo27S53O1", "lattice_constant_A": 3.176, "faces_are_alike": false, "widest_straight_channel_radius_to_the_nuclei_A": 1.78, "cell_moment_muB": 0, "gap_between_the_cells_levels_at_Γ_eV": {"r²SCAN+rVV10": 1.69, "HSE06+D3(BJ)": 2.12}, "about": "It was relaxed from the lowest form that an earlier search, in our DFT code, had found from starts near the plain cut. One whose atoms have hopped to other sites could be lower.", "largest_move_as_the_opening_relaxed_A": 0.17}, "free_atom_moment_muB": {"r²SCAN+rVV10": 2.0, "HSE06+D3(BJ)": 2.0, "rev-vdW-DF2": 2.0, "RPBE+D3(0)": 2.0}, "outcome": "In r²SCAN+rVV10 the top lies 3.3 eV over the free atom, so a landed atom leaves the sheet more easily than it passes, unless leaving has as high a barrier, which wasn't calculated. The guest is one of the sheet's own elements, so it can fill an empty site, or change places with one of the sheet's atoms. Only its own passage was searched, and such an exchange may be far easier, so no rate is given.", "energies": {"barrier_from_above_eV": {"r²SCAN+rVV10": 5.28, "HSE06+D3(BJ)": 5.26, "rev-vdW-DF2": 5.01, "RPBE+D3(0)": 5.09}, "barrier_from_below_eV": {"r²SCAN+rVV10": 5.29, "HSE06+D3(BJ)": 5.27, "rev-vdW-DF2": 5.0, "RPBE+D3(0)": 5.08}, "binding_energy_eV": {"r²SCAN+rVV10": 1.99, "HSE06+D3(BJ)": 2.06, "rev-vdW-DF2": 2.11, "RPBE+D3(0)": 2.01}, "top_over_the_free_atom_eV": {"r²SCAN+rVV10": 3.3, "HSE06+D3(BJ)": 3.21, "rev-vdW-DF2": 2.89, "RPBE+D3(0)": 3.07}, "deepest_minimum_over_an_adatom_on_the_perfect_sheet_eV": {"r²SCAN+rVV10": 0.01, "HSE06+D3(BJ)": 0.02, "rev-vdW-DF2": 0.02, "RPBE+D3(0)": 0.03}, "top_over_an_adatom_on_the_perfect_sheet_eV": {"r²SCAN+rVV10": 5.3, "HSE06+D3(BJ)": 5.29, "rev-vdW-DF2": 5.02, "RPBE+D3(0)": 5.11}}, "agreement": {"barrier_from_above": "The 4 functionals span 0.27 eV (5% of r²SCAN+rVV10's value), and agree on the sign.", "binding_energy": "The 4 functionals span 0.12 eV (6% of r²SCAN+rVV10's value), and agree on the sign.", "top_over_the_free_atom": "The 4 functionals span 0.41 eV (12% of r²SCAN+rVV10's value), and agree on the sign."}, "the_guest's_vibrations_per_cm": {"about": "Harmonic, and negative where imaginary. The sheet is held still, so the top's lowest, which is taken as the one along the path, can be real. Those under about 100, or 200 for H, are within the noise.", "at_the_landing_from_above": [99, 111, 454], "at_the_top": [45, 498, 549]}, "what_zero_point_energy_would_add_to_the_barrier_eV": 0.02, "landing_from_above": {"height_A": 3.42, "nearest_neighbours_A": {"S": [1.92]}, "moment_in_the_guest's_paw_sphere_muB": 0.0, "guest_bader_charge_e": -0.11, "largest_move_of_a_sheet_atom_A": 0.05, "cell_moment_muB": 0, "gap_between_the_cells_levels_at_Γ_eV": {"r²SCAN+rVV10": 1.68, "HSE06+D3(BJ)": 2.08}}, "landing_from_below": {"height_A": -3.56, "nearest_neighbours_A": {"S": [1.91]}, "moment_in_the_guest's_paw_sphere_muB": 0.0, "guest_bader_charge_e": -0.09, "largest_move_of_a_sheet_atom_A": 0.05, "cell_moment_muB": 0, "gap_between_the_cells_levels_at_Γ_eV": {"r²SCAN+rVV10": 1.68, "HSE06+D3(BJ)": 2.11}}, "top_of_the_path": {"height_A": -0.06, "nearest_neighbours_A": {"S": [2.13], "Mo": [2.23, 2.23, 2.23]}, "moment_in_the_guest's_paw_sphere_muB": 0.0, "guest_bader_charge_e": -0.47, "largest_move_of_a_sheet_atom_A": 0.87, "sheet_bonds_opened": ["Mo–S from 2.42 to 3.82 Å", "Mo–S from 2.40 to 3.16 Å", "Mo–S from 2.41 to 3.07 Å", "Mo–S from 2.40 to 3.75 Å"], "cell_moment_muB": 0, "gap_between_the_cells_levels_at_Γ_eV": {"r²SCAN+rVV10": 0.91, "HSE06+D3(BJ)": 1.29}, "energy_of_deforming_the_sheet_alone_eV": 7.63}, "lower_minimum_with_an_atom_of_the_sheet_out_of_its_place": {"under_the_deepest_that_counts_on_the_quicker_settings_eV": 0.34, "height_A": 1.46, "from_the_axis_A": 0.0, "nearest_neighbours_A": {"O": [1.47], "Mo": [2.38, 2.38, 2.38]}, "sheet_bonds_opened": ["Mo–O from 2.07 to 3.48 Å", "Mo–O from 2.07 to 3.48 Å", "Mo–O from 2.07 to 3.48 Å"]}, "path": {"about": "From above to below, in r²SCAN+rVV10 on the quicker settings and the coarser mesh. Energies count from the landing from above, and the images' include the smearing's entropy. Images are only roughly relaxed, on springs, and can lie a few per cent over a saddle. Of two humps in a hop that mirror each other only one was climbed.", "steps": [{"minimum_eV": 0.0, "height_A": 3.42, "nearest_neighbours_A": {"S": [1.92]}}, {"hop": "not climbed, as it looked far lower than the highest"}, {"minimum_eV": 0.0, "height_A": 1.49, "nearest_neighbours_A": {"S": [1.92], "Mo": [2.4, 2.42, 2.42]}}, {"hop": "climbed", "top_eV": 5.33, "images_height_A": [1.49, 1.34, 1.23, 1.06, 0.81, 0.34, -0.06, -0.63, -0.88, -1.27, -1.53], "images_eV": [0.0, 0.85, 3.16, 3.46, 3.6, 4.42, 5.33, 3.85, 3.31, 0.59, -0.01], "images_cell_moment_muB": [0.0, 0.0, 0.0, 0.0, 0.0, 0.0, 0.0, 0.0, 0.0, 0.0, 0.0]}, {"minimum_eV": -0.01, "height_A": -1.53, "nearest_neighbours_A": {"S": [1.92], "Mo": [2.4, 2.41, 2.41]}}, {"hop": "not climbed, as it looked far lower than the highest"}, {"minimum_eV": 1.9, "height_A": -1.98, "nearest_neighbours_A": {"S": [1.97], "Mo": [2.48, 2.48]}}, {"hop": "not climbed, as it looked far lower than the highest"}, {"minimum_eV": 1.85, "height_A": -2.55, "nearest_neighbours_A": {"S": [1.97], "Mo": [2.54]}}, {"hop": "not climbed, as it looked far lower than the highest"}, {"minimum_eV": -0.01, "height_A": -3.45, "nearest_neighbours_A": {"S": [1.92]}}, {"hop": "not climbed, as it looked far lower than the highest"}, {"minimum_eV": -0.01, "height_A": -3.56, "nearest_neighbours_A": {"S": [1.91]}}], "crosses_this_far_from_the_axis_A": 3.1, "higher_paths_tops_eV": [6.29]}, "structures": {"about": "Cartesian positions in Å, from r²SCAN+rVV10, of the guest and then of 24 of the sheet's atoms about its way.", "cell": [[14.29, 8.25, 0.0], [-14.29, 8.25, 0.0], [0.0, 0.0, 17.0]], "empty": ["Mo 3.16 -1.82 -0.02", "Mo 1.52 0.88 -0.07", "S 3.10 0.01 1.53", "S 3.17 0.01 -1.58", "Mo -1.52 0.88 -0.07", "O 0.00 0.00 1.02", "S 0.00 0.00 -1.73", "S -1.56 2.68 1.53", "S -1.60 2.74 -1.58", "S 1.56 2.68 1.53", "Mo -1.58 -4.57 0.00", "S 0.00 -5.49 1.57", "S 0.00 -5.51 -1.55", "Mo -3.16 -1.82 -0.02", "S -1.55 -2.69 1.53", "S -1.58 -2.75 -1.58", "Mo 1.58 -4.57 0.00", "Mo 0.00 -1.76 -0.07", "S 1.55 -2.69 1.53", "S 1.58 -2.75 -1.58", "S -4.74 -2.73 1.56", "S -4.77 -2.75 -1.56", "S -3.10 0.01 1.53", "S -3.17 0.01 -1.58"], "landing_from_above": ["S -1.53 -2.67 3.40", "Mo 3.16 -1.83 -0.02", "Mo 1.53 0.89 -0.08", "S 3.10 0.01 1.53", "S 3.18 0.01 -1.58", "Mo -1.52 0.88 -0.08", "O 0.01 0.00 1.01", "S 0.00 0.02 -1.74", "S -1.55 2.68 1.53", "S -1.60 2.74 -1.58", "S 1.56 2.68 1.53", "Mo -1.58 -4.60 -0.01", "S 0.00 -5.49 1.57", "S 0.01 -5.52 -1.56", "Mo -3.19 -1.81 -0.04", "S -1.55 -2.70 1.48", "S -1.58 -2.76 -1.57", "Mo 1.57 -4.56 0.00", "Mo 0.03 -1.75 -0.09", "S 1.54 -2.68 1.53", "S 1.59 -2.76 -1.60", "S -4.74 -2.73 1.56", "S -4.78 -2.76 -1.57", "S -3.10 0.00 1.53", "S -3.18 0.03 -1.59"], "landing_from_below": ["S 0.00 0.00 -3.58", "Mo 3.15 -1.82 -0.02", "Mo 1.56 0.90 -0.05", "S 3.12 0.00 1.54", "S 3.18 0.02 -1.58", "Mo -1.56 0.90 -0.05", "O 0.00 0.00 0.97", "S 0.00 0.00 -1.67", "S -1.56 2.70 1.54", "S -1.60 2.74 -1.58", "S 1.56 2.70 1.54", "Mo -1.58 -4.57 0.00", "S 0.00 -5.49 1.57", "S 0.00 -5.51 -1.55", "Mo -3.15 -1.82 -0.02", "S -1.56 -2.70 1.55", "S -1.57 -2.76 -1.58", "Mo 1.58 -4.57 0.00", "Mo 0.00 -1.80 -0.05", "S 1.56 -2.70 1.55", "S 1.57 -2.76 -1.58", "S -4.74 -2.73 1.56", "S -4.76 -2.75 -1.56", "S -3.12 0.00 1.54", "S -3.17 0.02 -1.58"], "top_of_the_path": ["S -1.36 -2.77 -0.08", "Mo 3.25 -1.84 0.10", "Mo 1.57 1.02 0.04", "S 3.16 0.05 1.62", "S 3.16 0.02 -1.47", "Mo -1.58 0.91 0.05", "O 0.07 0.31 1.28", "S 0.03 -0.07 -1.43", "S -1.60 2.74 1.58", "S -1.59 2.71 -1.52", "S 1.58 2.81 1.62", "Mo -1.60 -4.95 -0.50", "S -0.11 -5.50 1.38", "S 0.21 -5.68 -1.77", "Mo -3.33 -1.73 -0.03", "S -1.16 -2.29 2.20", "S -1.62 -3.13 -2.17", "Mo 1.59 -4.62 -0.01", "Mo 0.36 -1.50 0.57", "S 1.83 -2.86 1.76", "S 1.52 -2.64 -1.33", "S -4.79 -2.75 1.51", "S -4.85 -2.66 -1.61", "S -3.24 0.02 1.58", "S -3.19 0.07 -1.55"]}, "notes_on_the_results": {"doubts": ["At the top of the path the guest has pulled one of the sheet's atoms from its place."]}, "run_times": ["r²SCAN+rVV10 relaxations of the perfect sheet's unit in VASP, at eight lattice constants (3 atoms): 1,317 s on 8 vCPUs (AMD EPYC).", "r²SCAN+rVV10 relaxation in VASP, with any trials of other spin states, 19 runs (81 to 82 atoms): 361 to 12,230 s each on 32 vCPUs (AMD EPYC, Intel Xeon).", "a search for resting places and paths, by the learned potential PET-MAD-S 1.6 (82 atoms): 3,261 s on 8 vCPUs (AMD EPYC).", "r²SCAN+rVV10 relaxation of one image across its path, in VASP, 20 runs (82 atoms): 1,225 to 7,869 s each on 16 vCPUs (AMD EPYC, Intel Xeon).", "r²SCAN+rVV10 search for a saddle in VASP, with the guest's vibrations and any trials of other spin states there, 3 runs (82 atoms): 2,691 to 8,521 s each on 32 vCPUs (AMD EPYC, Intel Xeon).", "single points in VASP, with any trials of other spin states, by r²SCAN+rVV10, rev-vdW-DF2, RPBE+D3(0), 4 runs (81 to 82 atoms): 2,728 to 8,997 s each on 16 vCPUs (AMD EPYC, Intel Xeon).", "single points in VASP, with any trials of other spin states, by r²SCAN+rVV10, HSE06+D3(BJ), 4 runs (81 to 82 atoms): 2,588 to 3,277 s each on 32 vCPUs (AMD EPYC, Intel Xeon).", "single points in VASP, with any trials of other spin states, by r²SCAN+rVV10 (81 atoms): 8,728 s on 16 vCPUs (AMD EPYC).", "the guest's vibrations by finite differences, in r²SCAN+rVV10, in VASP (82 atoms): 867 s on 16 vCPUs (AMD EPYC).", "single points in VASP, with any trials of other spin states, by r²SCAN+rVV10, rev-vdW-DF2, RPBE+D3(0) (1 atoms): 748 s on 8 vCPUs (AMD EPYC).", "single points in VASP, with any trials of other spin states, by r²SCAN+rVV10, HSE06+D3(BJ) (1 atoms): 531 s on 8 vCPUs (AMD EPYC).", "single points in VASP, with any trials of other spin states, by r²SCAN+rVV10 (1 atoms): 139 s on 8 vCPUs (AMD EPYC)."]}